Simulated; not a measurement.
{"formula": "CaV4O4(PO4)4", "space_group": "P-1", "property": "effective masses", "method": {"name": "r²SCAN+U without spin–orbit coupling or phonons, as the bare bands' conductivity masses, averaged over each edge's carriers at 300 K", "program": "The DFT code and BoltzTraP2 26.3.1"}, "notes": ["A carrier's mass is the harmonic mean over directions.", "The distance to the next band is the least at one k-point, among the states within 0.1 eV of the edge.", "A density-of-states mass is that of one band with both spins which would hold as many carriers.", "The moments are held in their order, which a real crystal may have lost at 300 K. Another order, even of nearly the same energy, can halve or double a heavy mass.", "Values are capped at 50 mₑ. A heavier mass is only rough, and the interpolation's noise can make it far too light.", "The calculated cell is nearly 2 copies of a smaller one. That folds the bands, so the next band can be the same one, brought from another wavevector.", "These masses can depend strongly on the U, and with the same U two codes differed by a quarter in one of our tests. Real carriers in such a crystal may hop as small polarons, which are left out.", "The remaining notes are on the crystal's structure and ground state.", "r²SCAN+U can choose the wrong magnetic order, or give one to a crystal that really has none.", "A U can give moments to a compound with one d electron that really has none, as it does the metal SrVO₃, and VO₂, whose ions really pair."], "caution": "Some of these results are doubtful; see the notes after them.", "structure": {"cell": {"a": 5.326, "b": 7.23, "c": 10.143, "alpha": 98.91, "beta": 104.55, "gamma": 111.43}, "sites": [["Ca", "1a", 0, 0, 0], ["V", "1d", 0.5, 0, 0], ["V", "1h", 0.5, 0.5, 0.5], ["V", "2i", 0.2788, 0.7515, 0.2618], ["P", "2i", 0.0527, 0.9348, 0.6816], ["P", "2i", 0.4048, 0.5439, 0.8061], ["O", "2i", 0.108, 0.4355, 0.8219], ["O", "2i", 0.143, 0.8968, 0.8283], ["O", "2i", 0.1457, 0.276, 0.4272], ["O", "2i", 0.1332, 0.9442, 0.3191], ["O", "2i", 0.298, 0.864, 0.0975], ["O", "2i", 0.318, 0.0392, 0.6438], ["O", "2i", 0.3315, 0.6575, 0.4003], ["O", "2i", 0.3853, 0.5827, 0.6606], ["O", "2i", 0.4184, 0.5822, 0.1642], ["O", "2i", 0.4408, 0.2515, 0.0765]], "relaxed_in": "r²SCAN+U (U = 1 eV on V)", "starting_structure": "a calculated one from the Materials Project"}, "values": {"electron_mass_mₑ": 3.3, "electron_masses_by_direction_mₑ": {"along a": 1.2, "at 22° from b": 16, "at 8° from the normal to the ab plane": "over 50"}, "electron_density_of_states_mass_mₑ": 5.7, "effective_density_of_conduction_states_at_300_K_per_cm3": 3.4e+20, "distance_to_the_next_conduction_band_of_its_spin_eV": 0.0, "distance_to_the_conduction_bottom_of_the_other_spin_eV": 0.12, "hole_mass_mₑ": 16, "hole_masses_by_direction_mₑ": {"at 16° from [1−11]": 6.3, "at 10° from [011]": "over 50", "at 17° from [110]": "over 50"}, "hole_density_of_states_mass_mₑ": 10, "effective_density_of_valence_states_at_300_K_per_cm3": 8.4e+20, "distance_to_the_next_valence_band_of_its_spin_eV": 0.05, "distance_to_the_valence_top_of_the_other_spin_eV": 0.73}, "ground_state": {"method": "r²SCAN+U", "program": "dft", "energy_above_hull_meV_per_atom": 115, "magnetic_order": "ferromagnetic", "kind_of_order_is_decided_in_this_method": false}, "notes_on_the_results": {"notes": ["Electrons: 1.22 mₑ along a, 16.4 at 22° from b and 76 at 8° from the normal to the ab plane, with a harmonic mean of 3.35. Their density-of-states mass, that of one band with both spins which would hold as many carriers as all their valleys do, is 5.68 mₑ. At the edge's own wavevector, the next band of its spin lies 0.02 eV higher. Among the states within 0.1 eV of the edge, that vertical distance falls to zero. The other spin's edge lies about 0.12 eV higher.", "Holes: 6.29 mₑ at 16° from [1−11], 54 at 10° from [011] and 190 at 17° from [110], with a harmonic mean of 16.4. Their density-of-states mass, that of one band with both spins which would hold as many carriers as all their valleys do, is 10.4 mₑ. At the edge's own wavevector, the next band of its spin lies 0.19 eV lower. Among the states within 0.1 eV of the edge, that vertical distance falls to about 0.05 eV. The other spin's edge lies about 0.73 eV lower.", "The gap of these bands, 0.99 eV, is well under HSE06's, 2.37, but HSE06 can overstate the gaps of such compounds, so either may be the nearer.", "The remaining notes are on the crystal's structure and ground state.", "The magnetic order is undecided, since the lowest states are too close to rank with confidence.", "The gap depends on the order: in r²SCAN+U and on the same k-points, another state, with opposed spins and no net moment, has a gap that is 0.09 eV wider."], "on_the_method": {"known_error": "We have no test on magnets or on bands as narrow as its electrons' and holes', whose masses depend strongly on the functional and the U, and whose real carriers often hop as small polarons."}}, "run_times": {"this_property": ["r²SCAN+U single point with band energies, 6 runs (29 atoms, 120 k-points, spin-polarised): from 26 s (bands at 2 k-points) to 93 s (bands at 301 k-points) on 16 vCPUs (AMD EPYC), summing to 6.6 min.", "BoltzTraP2, band interpolation and Boltzmann transport (29 atoms, 8 bands, 619 irreducible k-points): 12 s on 4 vCPUs (AMD EPYC).", "Together these used 1.8 vCPU-hours."]}}